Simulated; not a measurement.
{"formula": "ZnIrF6", "space_group": "R-3", "property": "band gap", "method": {"name": "HSE06, without phonons or spin–orbit coupling", "program": "The DFT code (and the DFT code for the ground state's spin–orbit coupling)", "known_error": "In our one test on a magnet of a 4d or 5d metal HSE06's gap was about 2 eV wider than the measured one, and in 44 magnetic insulators of 3d metals it missed by 0.7 eV on average."}, "notes": ["The least direct gap is taken within one spin.", "HSE06's band edges were sought on its k-mesh, at points where the ground state's bands lie at or near their edges, and where its own levels pointed to a narrower gap. So a place that symmetry doesn't fix is usually taken from those bands, and is only rough.", "Spin–orbit coupling, which is left out, may change this gap.", "An atomic sphere holds only a third to three quarters of a 4d or 5d ion's spin.", "Coordinates of k are in the reciprocal axes of the conventional cell.", "The remaining notes are on the crystal's structure and ground state.", "The magnetic orders were compared without spin–orbit coupling, which is strong on Ir, and can change which is lowest.", "r²SCAN can choose the wrong magnetic order, or give one to a crystal that really has none."], "caution": "The crystal's structure or ground state is in some doubt; see the notes after the results.", "structure": {"cell": {"a": 4.993, "c": 13.801}, "sites": [["Zn", "3a", 0, 0, 0], ["Ir", "3b", 0, 0, 0.5], ["F", "18f", 0.0097, 0.3592, 0.2491]], "relaxed_in": "r²SCAN", "starting_structure": "a calculated one, made by putting other elements into a structure from the Materials Project or the Crystallography Open Database and relaxing it with the learned potential PET-OMat"}, "values": {"band_gap_eV": 2.1, "gap_type": "indirect, but nearly direct", "valence_top_at": "near k = (0.24, −0.17, 0.62)", "conduction_bottom_at": "Γ", "least_direct_gap_eV": 2.11, "least_direct_gap_at": "Γ", "band_gap_with_spin_orbit_eV": null, "sizes_of_the_largest_moments_within_atomic_spheres_μB": {"Ir": 0.55}}, "ground_state": {"method": "r²SCAN", "program": "The DFT code, and the DFT code for spin–orbit coupling, in r²SCAN's locally collinear form", "energy_above_hull_meV_per_atom": 0, "band_gap_eV": 0.48, "band_gap_with_spin_orbit_eV": 0.67, "magnetic_order": "ferromagnetic", "kind_of_order_is_decided_in_this_method": false}, "notes_on_the_results": {"notes": ["Both edges belong to the minority spin.", "HSE06 with spin–orbit coupling isn't set up here for magnets. The change that the coupling makes in r²SCAN would leave a gap of 2.29 eV, but what it does to this partly filled shell there needn't hold in HSE06.", "The remaining notes are on the crystal's structure and ground state.", "The magnetic order is undecided, since the lowest states are too close to rank with confidence.", "Spin–orbit coupling takes the ground state's largest spin moment from 0.52 to 0.05 μB.", "The two runs' gaps are 0.69 eV with the coupling and 0.50 eV without it, and the gap that is given adds that change to the ground state's own.", "With spin–orbit coupling, Ir's spin density can point many ways within each atom, and r²SCAN has no unique form for that. The run with it takes the locally collinear form, which follows the spin's direction at each point. The gap and Ir's spin can depend strongly on that choice, and on the code. The projected form, which is the DFT code's default and takes only the spin along one axis, tends to give narrower gaps, and the multicollinear form wider ones. None is known to be the most accurate."]}, "run_times": {"this_property": ["HSE06 single point with band energies (8 atoms, 81 k-points, bands at 5 k-points, spin-polarised): 22 s on 16 vCPUs (AMD EPYC)."]}}